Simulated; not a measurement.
{"formula": "Ga3O3(AsO4)", "space_group": "R3m", "property": "electric field gradients and quadrupole couplings", "method": {"name": "r²SCAN", "program": "dft", "known_error": "In our tests on 74 crystals, 83 quadrupole couplings of various elements lay typically 10% from the measured ones, and within 25% four times in five, though small ones can be far off."}, "notes": ["The gradients are for atoms at rest. Vzz is the tensor's principal value of largest size. A coupling is the size of eQVzz/h, for the isotope's tabulated quadrupole moment Q (Stone, IAEA, INDC(NDS)-0833, 2021). A site's number counts its element's sites in the structure's order.", "The remaining notes are on the crystal's structure and ground state.", "The gap in r²SCAN is typically 20 to 30% too narrow, by our tests."], "structure": {"cell": {"a": 8.02, "c": 6.842}, "sites": [["Ga", "9b", 0.1281, 0.8719, 0], ["As", "3a", 0, 0, 0.5887], ["O", "3a", 0, 0, 0.8407], ["O", "9b", 0.2064, 0.7936, 0.7751], ["O", "9b", 0.2168, 0.7832, 0.2048]], "relaxed_in": "r²SCAN", "starting_structure": "a calculated one, made by putting other elements into a structure from the Materials Project or the Crystallography Open Database and relaxing it with the learned potential PET-OMat"}, "values": {"sites": {"Ga": {"Vzz_1e21_V_per_m2": -4.73, "asymmetry": 0.3, "isotope": "69Ga", "quadrupole_coupling_size_MHz": 19.6, "highest_NQR_line_MHz": 9.93}, "As": {"Vzz_1e21_V_per_m2": 8.14, "asymmetry": 0.0, "Vzz_axis": "along c (towards a neighbouring O)", "isotope": "75As", "quadrupole_coupling_size_MHz": 61.2, "highest_NQR_line_MHz": 30.6}, "O1": {"Vzz_1e21_V_per_m2": 9.59, "asymmetry": 0.0, "isotope": "17O", "quadrupole_coupling_size_MHz": 5.94, "highest_NQR_line_MHz": 1.78}, "O2": {"Vzz_1e21_V_per_m2": -9.87, "asymmetry": 0.4, "isotope": "17O", "quadrupole_coupling_size_MHz": 6.11, "highest_NQR_line_MHz": 1.78}, "O3": {"Vzz_1e21_V_per_m2": 14.3, "asymmetry": 0.32, "isotope": "17O", "quadrupole_coupling_size_MHz": 8.85, "highest_NQR_line_MHz": 2.6}}}, "ground_state": {"method": "r²SCAN", "program": "dft", "energy_above_hull_meV_per_atom": 16, "magnetic_order": "none"}, "notes_on_the_results": {"notes": ["By Löwdin's projections, As's p orbital along the axis of Vzz holds 0.65 electrons, and the two across it 0.65 each on average. These counts move charge from anions to cations, so they compare only between sites with like neighbours, and to about 0.03 electron. In our tests an imbalance of under 0.2 electron followed the gradient poorly."]}, "run_times": {"this_property": ["r²SCAN single point with electric field gradients (11 atoms, 7×7×7 k-mesh): 11 s on 4 vCPUs (AMD EPYC).", "r²SCAN single point (11 atoms, 7×7×7 k-mesh): 19 s on 4 vCPUs (AMD EPYC).", "Together these used 2.0 vCPU-minutes."]}}